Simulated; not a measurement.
{"formula": "SrAgSb", "space_group": "P6_3/mmc", "property": "band gap", "method": {"name": "HSE06, without phonons or spin–orbit coupling, but for the values that name the coupling", "program": "dft", "known_error": "In our tests on 80 compounds of Cu or Ag, HSE06 missed the measured gap by 0.35 eV on average, and was usually too narrow."}, "notes": ["The change that spin–orbit coupling makes to the gap is from HSE06 made self-consistent with it."], "caution": "The crystal's structure or ground state is in some doubt; see the notes after the results.", "values": {"band_gap_eV": 0.44, "gap_type": "indirect", "valence_top_at": "Γ", "conduction_bottom_at": "M", "least_direct_gap_eV": 0.96, "least_direct_gap_at": "Γ", "band_gap_with_spin_orbit_eV": 0.25, "least_direct_gap_with_spin_orbit_eV": 0.78}, "structure": {"cell": {"a": 4.762, "c": 8.556}, "sites": [["Sr", "2a", 0, 0, 0], ["Ag", "2c", "1/3", "2/3", 0.25], ["Sb", "2d", "1/3", "2/3", 0.75]], "relaxed_in": "r²SCAN+rVV10", "starting_structure": "a calculated one from the Open Quantum Materials Database"}, "ground_state": {"method": "r²SCAN+rVV10", "program": "dft", "energy_above_hull_meV_per_atom": 0, "band_gap_eV": 0.2, "band_gap_with_spin_orbit_eV": 0.0, "magnetic_order": "none"}, "notes_on_the_results": {"notes": ["The remaining notes are on the crystal's structure and ground state.", "Learned potentials relaxed some other structures of this formula and put them higher, and DFT didn't calculate them, so one may still be lower."]}, "run_times": {"this_property": ["HSE06 single point, 2 runs (6 atoms): 5 s (32 k-points) and 16 s (144 k-points) on 16 vCPUs (AMD EPYC).", "HSE06 single point with band energies (6 atoms, 144 k-points, bands at 3 k-points): 29 s on 16 vCPUs (AMD EPYC).", "HSE06+SOC single point (6 atoms, 32 k-points): 57 s on 16 vCPUs (AMD EPYC).", "Together these used 29 vCPU-minutes."]}}